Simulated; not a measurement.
{"formula": "C7H5NdO7S", "space_group": "P-1", "property": "effective masses", "method": {"name": "r²SCAN+rVV10 without spin–orbit coupling or phonons, as the bare bands' conductivity masses, averaged over each edge's carriers at 300 K", "program": "Our DFT code and BoltzTraP2 26.3.1"}, "notes": ["A carrier's mass is the harmonic mean over directions.", "The distance to the next band is the least at one k-point, among the states within 0.1 eV of the edge.", "A density-of-states mass gives the effective density of states at 300 K, and can lie under the conductivity mass where a band isn't parabolic.", "Real 4f levels, which are left out, can lie within the gap, and then take the place of a band edge.", "Values are capped at 50 mₑ. A heavier mass is only rough, and the interpolation's noise can make it far too light.", "Coordinates of k are in the reciprocal axes of the conventional cell.", "The remaining notes are on the crystal's structure and ground state.", "Nd is calculated as trivalent, with its 4f electrons held in the core, so their moment and levels are left out. Its PAW file is pslibrary's, regenerated with an added f projector that was set by agreement with VASP.", "The gap in r²SCAN+rVV10 is usually too narrow, but the 4f levels that are left out, above all Pr's and Tb's, can really lie inside a wide gap, and make the real one narrower still."], "caution": "Some of these results are doubtful; see the notes after them.", "structure": {"cell": {"a": 5.983, "b": 8.151, "c": 9.966, "alpha": 111.59, "beta": 95.44, "gamma": 93.06}, "sites": [["Nd", "2i", 0.2369, 0.3523, 0.0328], ["H", "2i", 0.33, 0.9323, 0.6093], ["H", "2i", 0.3387, 0.328, 0.4574], ["H", "2i", 0.3444, 0.8071, 0.3425], ["H", "2i", 0.3049, 0.7909, 0.9146], ["H", "2i", 0.4001, 0.9069, 0.073], ["C", "2i", 0.005, 0.1903, 0.4085], ["C", "2i", 0.0139, 0.6697, 0.2912], ["C", "2i", 0.1886, 0.8474, 0.5362], ["C", "2i", 0.1816, 0.3648, 0.6495], ["C", "2i", 0.188, 0.2986, 0.5002], ["C", "2i", 0.1973, 0.777, 0.3877], ["C", "2i", 0.3912, 0.455, 0.7441], ["O", "2i", 0.0202, 0.7677, 0.8399], ["O", "2i", 0.0267, 0.5998, 0.1487], ["O", "2i", 0.1401, 0.0558, 0.8416], ["O", "2i", 0.2625, 0.0542, 0.2092], ["O", "2i", 0.4375, 0.4205, 0.8596], ["O", "2i", 0.4373, 0.813, 0.986], ["O", "2i", 0.4725, 0.445, 0.2848], ["S", "2i", 0.0312, 0.0963, 0.2232]], "relaxed_in": "r²SCAN+rVV10", "starting_structure": "a measured one from the Crystallography Open Database"}, "values": {"electron_mass_mₑ": 11, "electron_masses_by_direction_mₑ": {"at 3° from c": 4.6, "at 25° from [110]": 21, "at 14° from [1−10]": "over 50"}, "electron_density_of_states_mass_mₑ": 12, "effective_density_of_conduction_states_at_300_K_per_cm3": 1e+21, "conduction_bottom_at": "near k = (−0.26, 0.01, 0.51)", "distance_to_the_next_conduction_band_eV": 0.01, "hole_mass_mₑ": 10, "hole_masses_by_direction_mₑ": {"at 13° from b": 5.8, "at 19° from a": 11, "at 17° from the normal to the ab plane": 26}, "hole_density_of_states_mass_mₑ": 7.2, "effective_density_of_valence_states_at_300_K_per_cm3": 4.8e+20, "valence_top_at": "zone-boundary point k = (0.5, 0, −0.5)", "distance_to_the_next_valence_band_eV": 0.17}, "ground_state": {"method": "r²SCAN+rVV10", "program": "our DFT code", "energy_above_hull_meV_per_atom": 161, "magnetic_order_without_4f_moments": "none"}, "notes_on_the_results": {"notes": ["Electrons, whose edge lies at a point near k = (−0.26, 0.01, 0.51): 4.60 mₑ at 3° from c, 21.2 at 25° from [110] and 99 at 14° from [1−10], with a harmonic mean of 10.9. Their density-of-states mass, with all bands and valleys, is 12.0 mₑ. At the edge's own wavevector, the next band lies 0.21 eV higher. Among the states within 0.1 eV of the edge, that vertical distance falls to about 0.01 eV."], "on_the_method": {"known_error": "We have no test on bands as narrow as its electrons' and holes', whose masses depend strongly on the functional, and whose real carriers often hop as small polarons."}}, "run_times": {"this_property": ["Our DFT code, r²SCAN+rVV10 single point with band energies, 5 runs (42 atoms, 24 k-points): from 7 s (bands at 1 k-point) to 40 s (bands at 308 k-points) on 16 vCPUs (AMD EPYC), summing to 2.1 min.", "BoltzTraP2, band interpolation and Boltzmann transport (42 atoms, 5 bands, 339 irreducible k-points): 3 s on 4 vCPUs (AMD EPYC).", "Together these used 35 vCPU-minutes."]}}